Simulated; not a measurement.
{"formula": "FeOs2Be3", "space_group": "P6_3/mmc", "property": "Mössbauer parameters", "of": {"nucleus": "189Os"}, "method": {"name": "r²SCAN", "program": "dft", "known_error": "These runs use the DFT code's usual PAW data, as the ground state did."}, "notes": ["The parameters are for atoms at rest. Velocities are for the γ ray of 36.2 keV. The coupling is eQVzz, for the ground level's tabulated quadrupole moment Q of +860 mb (Stone, IAEA, INDC(NDS)-0833, 2021).", "The hyperfine field rests on the calculated magnetic order, leaves out its orbital and dipolar parts, which can be as large, and isn't given as a value. It has hardly been tested at this nucleus, and may be several times off.", "The isomer shift is against a source of ¹⁸⁹Ir, from the density at the nucleus by a straight line that is fitted to the measured shifts of 5 sites. So few sites, none of them in an alloy, make the known error itself unsure, and three of them are complex ions, which we calculated in salts of our own choice. We haven't compared this nucleus's calculated couplings with measured ones.", "Spin–orbit coupling is left out, which can move the gradients at and beside Os. In our tests it moved some heavy elements' by next to nothing, and Bi's in Bi₂Se₃ by over half.", "The gradients are those of the magnetic state, whose order, uneven filling of the orbitals or slight distortion can give a site a gradient or an asymmetry that the structure's symmetry forbids.", "The remaining notes are on the crystal's structure and ground state.", "r²SCAN puts the magnetic metals Cr, Fe and Co too low in energy beside many of their compounds, so one that has been made can seem unstable, most of all where that element is among its competing phases.", "r²SCAN can give a metal moments that are too large, or that the real one lacks, and can choose the wrong order."], "values": {"sites": {"Os": {"isomer_shift_mm_per_s": -0.24, "quadrupole_coupling_mm_per_s": 4.84, "Vzz_1e21_V_per_m2": 6.8, "asymmetry": 0, "Vzz_axis": "along c (towards a neighbouring Os)", "contact_hyperfine_field_T": null}}}, "structure": {"cell": {"a": 4.447, "c": 7.102}, "sites": [["Fe", "2a", 0, 0, 0], ["Os", "4f", "1/3", "2/3", 0.0607], ["Be", "6h", 0.8275, 0.655, 0.25]], "relaxed_in": "r²SCAN", "starting_structure": "a calculated one, made by putting other elements into a structure from the Materials Project or the Crystallography Open Database and relaxing it with the learned potential PET-OMat"}, "ground_state": {"method": "r²SCAN", "program": "dft", "energy_above_hull_meV_per_atom": 119, "magnetic_order": "antiferromagnetic"}, "notes_on_the_results": {"notes": ["At Os the calculation gives a contact hyperfine field of size 34.0 T.", "By Löwdin's projections in the DFT code, Os's d orbitals hold 6.82 electrons, and dxy + dx²−y² − (dxz + dyz)/2 − dz² is −0.02, with z along the axis of Vzz. These counts move charge from anions to cations, so they compare only between sites with like neighbours, and to about 0.03 electron. A positive imbalance makes Vzz more positive, but uneven p orbitals, which aren't counted, often outweigh it."]}, "run_times": {"this_property": ["r²SCAN single point with electric field gradients (12 atoms, 1,764 k-points, spin-polarised): 2.0 min on 4 vCPUs (Intel Xeon).", "r²SCAN single point with electric field gradients on a coarser k-mesh as a check (12 atoms, 847 k-points, spin-polarised): 2.3 min on 4 vCPUs (Intel Xeon).", "r²SCAN single point (12 atoms, 1,008 k-points, spin-polarised): 47 s on 16 vCPUs (Intel Xeon).", "Together these used 30 vCPU-minutes."]}}